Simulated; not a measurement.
{"title": "Diffusion of Rh through β-W, as an interstitial", "series": ["Guests in β-W, between the sites", "Rh in elemental metals, between the sites"], "method": "Plane-wave PAW DFT in our DFT code, in a neutral periodic cell of the ideal crystal, of fixed size, at 0 K, with no zero-point energy or spin–orbit coupling. The learned potential PET-OMat-S 1.0 proposed starting structures, and gives none of the values. r²SCAN relaxed them with quicker settings: a 2×2×2 k-mesh, a smearing of 0.2 eV, coarser grids, larger cores for a host's late metals, and plane waves that fade out around 390 eV. r²SCAN's energies are single points at those structures, on a 5×5×5 mesh (interpolated from a coarser one) with that cutoff at 450 eV and a search for lower electronic and magnetic states, and are extrapolated from a smearing of 0.1 eV to none. PBEsol, RPBE and optB86b-vdW gave single points on the coarse mesh, with spin only where r²SCAN has moments and with those structures stretched to each one's own lattice, and take r²SCAN's correction for the mesh.", "search": "The potential found 6 forms and tried 29 paths between them. r²SCAN then made 10 relaxations, screened the saddles that could matter by single points, and made 1 climbing-image elastic band, from bent starts. No saddle's vibrations were calculated. The search lets the guest push out a host atom that stays near, but adds no other defect to the ideal crystal. This is diffusion through the perfect lattice, while in a real film grain boundaries are often much faster.", "definitions": "The migration barrier is the highest saddle of the lowest path found on which the guest can travel without end, over the defect's lowest form. The highest saddle over the guest's own element is the solution energy plus the barrier. The guest comes from face-centred cubic Rh. A relaxation volume is by how much the defect would swell a free crystal, and directions are on the conventional cell's three axes.", "known_errors": "Against measurements, the main method's activation energies, by the lower of both routes, were 24% off on average (0.28 eV, and at worst 56% too low, for Ni in Zr) for 5 fast diffusers in Ti and Zr. Differences between guests in one host were off by 0.26 eV, which is 26% of their mean size, and 6 of the 6 over 0.3 eV had the right sign. That misses our mark for the values. The barrier wasn't checked apart from the other terms. In tests, a final mesh 1.6 times as dense moved 9 barriers by 0.01 eV on average (0.4% of their size, and 0.03 eV at most), and 21 vacancies' formation energies by 0.03 eV on average (1.4% of their size, and 0.13 eV at most). Cells of twice the size moved 14 barriers by 0.09 eV on average (3.0% of their size, and 0.39 eV at most), and 12 vacancies' formation energies by 0.07 eV on average (2.3% of their size, and 0.29 eV at most). VASP in our DFT code's place moved 7 barriers by 0.01 eV on average (0.3% of their size, and 0.02 eV at most), and 4 vacancies' formation energies by 0.01 eV on average (0.3% of their size, and 0.02 eV at most). The search can miss a lower path or form. Of 53 routes that a test searched again, twice as hard and with other potentials, 4 ended with a saddle or a resting form over 0.1 eV lower, and 2 with one that much higher, by up to 23% of the barrier. ", "host": {"name": "β-W", "structure": "A15 (the β phase)", "space_group": "Pm-3n (223)", "r²SCAN lattice constants, Å": [5.054, 5.054, 5.054], "r²SCAN bulk modulus, GPa": 314, "supercell": "128 sites, at least 14.29 Å from their images"}, "values": {"migration barrier, eV": {"r²SCAN": 0.44, "PBEsol": 0.42, "RPBE": 0.44, "optB86b-vdW": 0.42}, "solution energy, eV": {"r²SCAN": 6.78, "PBEsol": 6.6, "RPBE": 6.33, "optB86b-vdW": 6.42}, "highest saddle over the guest's own element, eV": {"r²SCAN": 7.21, "PBEsol": 7.02, "RPBE": 6.77, "optB86b-vdW": 6.85}, "highest saddle over the guest on a host's site, eV": {"r²SCAN": 7.27, "PBEsol": 7.17, "RPBE": 6.84, "optB86b-vdW": 6.95}, "directions": "That barrier is for travel in all three dimensions.", "agreement": "r²SCAN, PBEsol, RPBE and optB86b-vdW put the migration barrier from 0.42 to 0.44 eV, a spread of 5% of r²SCAN's value."}, "rates": {"about": "Each is log₁₀ of a rate in s⁻¹, as ν exp(−E/kT) with that functional's energy. ν is 1.9 THz, the frequency in a sine-shaped well of the limiting hop's r²SCAN height, length and mass. That leaves out the entropy and the number of equivalent hops, which can add two or more decades, and an error of 0.1 eV is 0.75 decades at 400 °C.", "one interstitial's passages over the highest saddle": {"100 °C": {"r²SCAN": 6.4, "PBEsol": 6.6, "RPBE": 6.3, "optB86b-vdW": 6.6}, "400 °C": {"r²SCAN": 9.0, "PBEsol": 9.1, "RPBE": 9.0, "optB86b-vdW": 9.1}, "800 °C": {"r²SCAN": 10.2, "PBEsol": 10.3, "RPBE": 10.2, "optB86b-vdW": 10.3}}}, "the lowest form, in r²SCAN": {"form": "The guest lies off the sites, 1.78 Å from the nearest.", "guest's nearest atoms' distances, Å": {"W": [2.31, 2.31, 2.32, 2.4, 2.4]}, "guest's Bader charge, e": -1.19, "guest's Bader volume, Å³": 15.5, "guest's moment, μB": 0.0, "relaxation volume, Å³": 21.3, "atoms around the guest (x y z from it, Å)": "W -0.01 1.63 -1.64; W 1.63 -0.02 1.64; W -1.64 -1.64 0.00; W -1.39 1.37 1.38; W 1.37 -1.39 -1.38; W 1.26 2.52 1.30; W 2.52 1.26 -1.29; W -2.54 1.29 -1.26; W -1.27 -1.30 -2.53; W 1.29 -2.54 1.26; W -1.30 -1.27 2.53"}, "the highest saddle, in r²SCAN": {"on a hop in which": "the guest moves 2.51 Å", "guest's nearest atoms' distances, Å": {"W": [2.18, 2.29, 2.4, 2.5, 2.71, 2.78, 2.79]}, "guest's Bader charge, e": -1.13, "guest's Bader volume, Å³": 15.2, "guest's moment, μB": 0.0, "relaxation volume, Å³": 21.1, "atoms around the guest (x y z from it, Å)": "W 0.39 -0.07 -2.15; W 0.25 -1.56 1.66; W -1.11 1.44 1.57; W 1.54 1.29 1.49; W -2.33 -1.38 0.08; W 0.25 2.48 -1.24; W -2.24 1.17 -1.19; W 0.26 -2.59 -1.23; W 2.74 -1.34 0.06; W 2.74 1.19 -1.21"}, "path": {"about": "Energies here are r²SCAN's with the quicker settings, over form A, which is the lowest with the final ones. These hops can be repeated without end, and each round advances the guest by 2.53 Å along [1 0 0] on average.", "forms": {"A": {"energy, eV": 0.0, "form": "The guest lies off the sites, 1.78 Å from the nearest."}}, "hops": [{"from": "A", "to": "A", "in which": "the guest moves 2.51 Å", "top, eV": 0.47}]}, "run_times": ["r²SCAN relaxation of the perfect supercell, in our DFT code (128 atoms): 149 s on 16 vCPUs (AMD EPYC).", "r²SCAN single points at the full cutoff, on the fine mesh with a search for lower electronic states, and on the coarse mesh, in our DFT code (128 atoms): 1,072 s on 16 vCPUs (AMD EPYC).", "single points in PBEsol, RPBE, optB86b-vdW, in our DFT code (128 atoms): 197 s on 8 vCPUs (AMD EPYC).", "relaxations of a reference crystal or molecule in each functional, in our DFT code, 6 runs (1 to 8 atoms): 5 to 18 s each on 8 vCPUs (AMD EPYC).", "a search for forms and paths with the learned potential PET-OMat-S 1.0, which only proposes structures (129 atoms): 453 s on 8 vCPUs (AMD EPYC).", "a stretch of the search for the lowest path, which is many r²SCAN relaxations and elastic bands, in our DFT code (129 atoms): 111 s on one H100.", "r²SCAN single points at the full cutoff, on the fine mesh with a search for lower electronic states, and on the coarse mesh, in our DFT code, 2 runs (129 atoms): 47 to 48 s each on one H100.", "single points in PBEsol, RPBE, optB86b-vdW, in our DFT code (129 atoms): 18 s on one H100."]}